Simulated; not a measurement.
{"formula": "K3La(BO3)2", "space_group": "Pnnm", "property": "spin–orbit splittings at the band edges", "method": {"name": "r²SCAN with spin–orbit coupling", "program": "dft", "known_error": "In our tests on 11 semiconductors with no atom heavier than tellurium, r²SCAN's split-off energies were typically 5% under the measured ones (in Carrier and Wei, arXiv:cond-mat/0403409), while its gaps are usually too narrow, and its spin splittings have had only one test against measurement (Sakano et al., arXiv:1205.3005)."}, "notes": ["The bands, and so the gap, were made self-consistent with spin–orbit coupling, with no atom moved.", "The crystal has an inversion, which with time reversal keeps every level twofold, so no band's spins are split.", "The remaining notes are on the crystal's structure and ground state.", "The gap in r²SCAN is typically 20 to 30% too narrow, by our tests."], "structure": {"cell": {"a": 6.964, "b": 9.705, "c": 5.676}, "sites": [["K", "2a", 0, 0, 0], ["K", "4g", 0.2381, 0.3317, 0], ["La", "2d", 0, 0.5, 0.5], ["B", "4g", 0.2423, 0.6648, 0], ["O", "4g", 0.296, 0.8021, 0], ["O", "8h", 0.2147, 0.5962, 0.2109]], "relaxed_in": "r²SCAN", "starting_structure": "a guess, made by putting other elements into another crystal's structure, and relaxing or resizing it with learned potentials"}, "values": {"r²SCAN_gap_without_the_coupling_eV": 3.62, "r²SCAN_gap_with_the_coupling_eV": 3.62, "valence_top_at": "Γ", "conduction_bottom_at": "Γ", "valence_spin_splitting_meV": 0, "valence_spin_splitting_coefficient_α_eV_Å": 0, "conduction_spin_splitting_meV": 0, "conduction_spin_splitting_coefficient_α_eV_Å": 0}, "ground_state": {"method": "r²SCAN", "program": "dft", "energy_above_hull_meV_per_atom": 0, "magnetic_order": "none"}, "notes_on_the_results": {"notes": ["Without the coupling, neither edge is a threefold level that lies clear of the other bands, so no split-off energy is given."]}, "run_times": {"this_property": ["r²SCAN+SOC single point with band energies (24 atoms, 24 k-points, with a search for the band edges over many further k-points): 24 s on 16 vCPUs (AMD EPYC)."]}}